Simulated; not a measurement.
{"formula": "C2H6MgO6", "space_group": "P2_1/c", "property": "effective masses", "method": {"name": "r²SCAN+rVV10 without spin–orbit coupling or phonons, as the bare bands' conductivity masses, averaged over each edge's carriers at 300 K", "program": "The DFT code and BoltzTraP2 26.3.1"}, "notes": ["A carrier's mass is the harmonic mean over directions.", "The distance to the next band is the least at one k-point, among the states within 0.1 eV of the edge.", "Coordinates of k are in the reciprocal axes of the conventional cell.", "The remaining notes are on the crystal's structure and ground state.", "The gap in r²SCAN+rVV10 is typically 20 to 30% too narrow, by our tests."], "caution": "Some of these results are doubtful; see the notes after them.", "values": {"electron_mass_mₑ": 4.6, "electron_masses_by_direction_mₑ": {"at 6° from the normal to the ab plane": 3.3, "at 6° from a": 5.9, "along b": 5.9}, "electron_density_of_states_mass_mₑ": 6.4, "effective_density_of_conduction_states_at_300_K_per_cm3": 4e+20, "conduction_bottom_at": "zone-boundary point k = (0, 0.5, 0)", "distance_to_the_next_conduction_band_eV": 0.0, "hole_mass_mₑ": 7.6, "hole_masses_by_direction_mₑ": {"along b": 2.9, "at 15° from a": 34, "at 15° from the normal to the ab plane": 42}, "hole_density_of_states_mass_mₑ": 12, "effective_density_of_valence_states_at_300_K_per_cm3": 1.1e+21, "valence_top_at": "zone-boundary point k = (0.5, 0.5, 0)", "distance_to_the_next_valence_band_eV": 0.0}, "structure": {"cell": {"a": 8.512, "b": 6.947, "c": 9.375, "beta": 98.28}, "sites": [["Mg", "2a", 0, 0, 0], ["Mg", "2d", 0.5, 0, 0.5], ["H", "4e", 0.0376, 0.1544, 0.275], ["H", "4e", 0.165, 0.0385, 0.622], ["H", "4e", 0.2057, 0.1036, 0.2348], ["H", "4e", 0.2638, 0.6188, 0.4506], ["H", "4e", 0.2947, 0.1015, 0.9865], ["H", "4e", 0.3997, 0.7361, 0.7402], ["C", "4e", 0.1683, 0.6024, 0.0687], ["C", "4e", 0.4815, 0.209, 0.2178], ["O", "4e", 0.0584, 0.7193, 0.0813], ["O", "4e", 0.0935, 0.116, 0.1948], ["O", "4e", 0.2206, 0.0116, 0.9309], ["O", "4e", 0.2829, 0.6368, 0.0005], ["O", "4e", 0.413, 0.1032, 0.298], ["O", "4e", 0.4228, 0.2423, 0.5921]], "relaxed_in": "r²SCAN+rVV10", "starting_structure": "a calculated one from the Materials Project"}, "ground_state": {"method": "r²SCAN+rVV10", "program": "dft", "energy_above_hull_meV_per_atom": 77, "magnetic_order": "none"}, "notes_on_the_results": {"notes": ["Two bands meet at the conduction bottom, to within 5 meV.", "Two bands meet at the valence top, to within 5 meV."], "on_the_method": {"known_error": "We have no test on bands as narrow as its electrons' and holes', whose masses depend strongly on the functional, and whose real carriers often hop as small polarons."}}, "run_times": {"this_property": ["r²SCAN+rVV10 single point with band energies, 6 runs (60 atoms, 24 k-points): from 9 s (bands at 1 k-point) to 54 s (bands at 320 k-points) on 16 vCPUs (AMD EPYC), summing to 3.2 min.", "BoltzTraP2, band interpolation and Boltzmann transport (60 atoms, 14 bands, 389 irreducible k-points): 6 s on 4 vCPUs (AMD EPYC).", "Together these used 51 vCPU-minutes."]}}